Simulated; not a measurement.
{"formula": "GdNbO4", "space_group": "C2/c", "property": "orbital make-up of the electronic states", "method": {"name": "r²SCAN, with Löwdin's projections of the states", "program": "our DFT code", "known_error": "In our tests on 61 crystals, our DFT code and VASP agreed within 0.05 eV on a centre and 1 point on a share nine times in ten, but another choice of orbitals often changes a share by 10 to 60% of itself, and typically moves a centre by 0.1 eV, or by 0.3 for an early metal's d and 0.7 for a metal's p."}, "notes": ["Our DFT code projects the states on free atoms' orbitals, made orthogonal by Löwdin's method, and our own script averages over energy, so counts and shares are approximate.", "A shell's centre is the mean energy of the middle 80% of its filled states, over all its element's atoms, and its marks are the means around their 10% and 90% points. Its count includes its share of the bonds, so a formally empty shell has one too.", "What a shell has below the lowest energy that is counted, as in the 2s bands of N, O and F, is left out, so its count can be short.", "r²SCAN puts Gd's filled 4f states about 3 eV too high, and its empty ones too low.", "Energies are from the valence-band top, and states are counted down to −12 eV. A shell may have gaps between its marks, so its centre is a mean and needn't be a level. Weight in a distant band can pull a mark far out, and the centre too.", "The shares of the highest filled and the lowest empty state are means over any states that are degenerate with them. Those within 0.3 eV can differ, since a flatter band nearby can outweigh that state.", "The rest of the states lies in shells that aren't named, such as most elements' outer s, or in no orbital, as between the atoms. Most metals' empty p shells aren't projected on, so their neighbours' counts and shares take in part of that weight.", "The d shell of Gd is wide enough to take in part of the neighbours' states, so its weight in the filled states can be too high.", "These states are calculated without spin–orbit coupling, which would split Gd 4f.", "The remaining notes are on the crystal's structure and ground state.", "In a wide-gap oxide of Ti, V, Nb, Ta, Mo or W, the gap in r²SCAN is typically 0 to 15% below the measured edge of absorption, by our tests.", "r²SCAN can choose the wrong magnetic order, or give one to a crystal that really has none."], "structure": {"cell": {"a": 7.151, "b": 11.12, "c": 5.127, "beta": 131.62}, "sites": [["Gd", "4e", 0, 0.1286, 0.25], ["Nb", "4e", 0, 0.6072, 0.25], ["O", "8f", 0.1571, 0.2909, 0.6611], ["O", "8f", 0.2444, 0.4674, 0.1968]], "relaxed_in": "r²SCAN", "starting_structure": "a calculated one from the Materials Project"}, "values": {"filled_shells": {"Gd 5d": {"electrons_per_atom": 1.1, "centre_eV": -2.82, "lower_mark_eV": -4.2, "upper_mark_eV": -1.0}, "Gd 4f": {"electrons_per_atom": 7.1, "centre_eV": -2.05, "lower_mark_eV": -2.6, "upper_mark_eV": -1.4}, "Nb 4d": {"electrons_per_atom": 2.6, "centre_eV": -3.37, "lower_mark_eV": -4.3, "upper_mark_eV": -1.7}, "O 2p": {"electrons_per_atom": 4.8, "centre_eV": -2.08, "lower_mark_eV": -4.0, "upper_mark_eV": -0.5}}, "shares_within_0.3_eV_of_the_valence_band_top_percent": {"O 2p": 94, "Gd 4f": 2, "Gd 5d": 1, "Nb 4d": 1, "the rest": 2}, "shares_within_0.3_eV_of_the_conduction_band_bottom_percent": {"Nb 4d": 65, "O 2p": 15, "Gd 5d": 9, "Gd 4f": 7, "the rest": 4}, "shares_of_the_highest_filled_state_percent": {"O 2p": 96, "Gd 4f": 2, "Gd 5d": 1, "the rest": 2}, "shares_of_the_lowest_empty_state_percent": {"Nb 4d": 68, "Gd 5d": 13, "O 2p": 12, "Gd 4f": 5, "the rest": 2}}, "ground_state": {"method": "r²SCAN", "program": "our DFT code", "energy_above_hull_meV_per_atom": 0, "magnetic_order": "antiferromagnetic"}, "run_times": {"this_property": ["Our DFT code, r²SCAN single point with density of states (12 atoms, 6×6×6 k-mesh, 12×12×12 k-mesh for the density of states, spin-polarised): 90 s on 16 vCPUs (AMD EPYC)."]}}